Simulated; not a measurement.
{"formula": "Y2CuSi", "space_group": "Amm2", "property": "plasma frequency and Fermi velocity", "method": {"name": "r²SCAN", "program": "The DFT code and BoltzTraP2 26.3.1", "known_error": "In our tests on 28 metals, its plasma frequencies missed the measured ones by 13% in the median and were mostly too high, most of all in the magnets Fe and FeSn, at 1.7 and 2.6 times the measured."}, "notes": ["BoltzTraP2 interpolated the bands from 375 irreducible k-points. The sums over the Fermi surface are at 300 K, without spin–orbit coupling. The plasma frequency is Drude's, unscreened. All electrons are taken to have one mean free path λ, which isn't calculated. Correlations that make electrons heavier are left out.", "These are the figures of the magnetic order that is given, and can change much with that order."], "caution": "The crystal's structure or ground state is in some doubt; see the notes after the results.", "structure": {"cell": {"a": 4.074, "b": 4.068, "c": 10.715}, "sites": [["Y", "2a", 0, 0, 0], ["Y", "2b", 0.5, 0, 0.2796], ["Cu", "2a", 0, 0, 0.7041], ["Si", "2b", 0.5, 0, 0.5691]], "relaxed_in": "r²SCAN", "starting_structure": "a calculated one from the Alexandria database"}, "values": {"plasma_frequency_eV": 2.51, "rms_fermi_velocity_1e5_m_per_s": 2.8, "resistivity_times_mean_free_path_1e-16_ohm_m2": 23.3, "lowest_plasma_frequency_eV": 1.93, "highest_plasma_frequency_eV": 3.29, "resistivity_times_mean_free_path_along_best_axis_1e-16_ohm_m2": 14.2, "resistivity_times_mean_free_path_along_worst_axis_1e-16_ohm_m2": 39.8, "spin_polarisation_of_current_percent": 25}, "ground_state": {"method": "r²SCAN", "program": "dft", "energy_above_hull_meV_per_atom": 15, "magnetic_order": "ferromagnetic", "kind_of_order_is_decided_in_this_method": false}, "notes_on_the_results": {"notes": ["The plasma frequency is 3.29 eV along b, 2.09 along a and 1.93 along c, with a root mean square of 2.51.", "The resistivity times λ is 14.2 × 10⁻¹⁶ Ω m² along b, 30.4 along a and 39.8 along c, with a harmonic mean of 23.3.", "The mean plasma frequency is 1.98 eV for the majority spin and 1.54 eV for the minority spin, which add in squares. In these sums the two spins have 0.48 and 0.20 states per eV and atom, with root-mean-square velocities of 2.64 and 3.14 × 10⁵ m/s. With one relaxation time, the current's spin polarisation is 25%, in favour of the majority spin.", "The remaining notes are on the crystal's structure and ground state.", "The magnetic order is undecided, since the lowest states are too close to rank with confidence. DFT often gives a metal weak moments that the real one lacks, so this one's may not be real."]}, "run_times": {"this_property": ["r²SCAN single point with band energies, 3 runs (4 atoms, 2,304 k-points, spin-polarised): from 37 s (bands at 156 k-points) to 55 s (bands at 320 k-points) on 16 vCPUs (AMD EPYC), summing to 2.3 min.", "BoltzTraP2, band interpolation and Boltzmann transport, 2 runs (4 atoms, 10 bands): 5 s (156 irreducible k-points) and 6 s (375 irreducible k-points) on 4 vCPUs (AMD EPYC).", "Together these used 37 vCPU-minutes."]}}